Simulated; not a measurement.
{"formula": "Na3Tm2InSe6", "space_group": "C2/m", "property": "point defect", "of": {"defect": "Sn on In's site"}, "method": {"name": "DD-RSH-CAM supercell at one k-point, with the atoms held where r²SCAN+rVV10 left them after a search in PBEsol, and corrected for its size", "program": "VASP 6.6.1, with our DFT code for the band gap and the permittivities, and pydefect 0.10.1 for the correction", "known_error": "Seventeen donors' levels were 0.19 eV from measured ones on average, but the six deeper than 0.1 eV were 0.4 off and the worst 1.7."}, "notes": ["Charges from +1 to −1 were calculated, in a supercell of 48 atoms whose images lie 10.8 Å apart. There, at one mean-value k-point, away from Γ, VASP relaxed eleven defect structures with PBEsol, and then, with r²SCAN+rVV10, the best at each charge that the defect held. A relaxation stops, often at its first step in the second functional, once it is predicted to gain under 4 meV more in the first or 8 meV in the second, and that gain is counted. One that runs out of steps may have up to 50 meV left. The size correction (after Kumagai and Oba) uses a static permittivity of 9.2 to 16.6 by axis.", "Only the nearest neighbours are listed, so longer bonds may be left out.", "The remaining notes are on the crystal's structure and ground state.", "Tm is calculated as trivalent, with its 4f electrons held in the core, so their moment and levels are left out. Its PAW file is pslibrary's, regenerated with an added f projector that was set by agreement with VASP.", "Tm's empty 4f level may really lie below the conduction band, and narrow the gap.", "The gap in r²SCAN+rVV10 is typically 20 to 30% too narrow, by our tests."], "caution": "Some of these results are doubtful; see the notes after them.", "values": {"host_band_gap_eV": 2.67, "stable_charges": [1, 0, -1], "transition_levels": [{"charges": "+1/0", "above_valence_band_eV": 1.56, "below_conduction_band_eV": 1.12}, {"charges": "0/-1", "above_valence_band_eV": 1.62, "below_conduction_band_eV": 1.05}]}, "structure": {"cell": {"a": 6.973, "b": 12.076, "c": 7.272, "beta": 108.61}, "sites": [["Na", "2a", 0, 0, 0], ["Na", "4g", 0, 0.3342, 0], ["Tm", "4h", 0, 0.1667, 0.5], ["In", "2d", 0, 0.5, 0.5], ["Se", "4i", 0.247, 0, 0.7281], ["Se", "8j", 0.2409, 0.3353, 0.7289]], "relaxed_in": "r²SCAN+rVV10", "starting_structure": "a calculated one from the Alexandria database"}, "ground_state": {"method": "r²SCAN+rVV10", "program": "our DFT code", "energy_above_hull_meV_per_atom": 19, "magnetic_order_without_4f_moments": "none"}, "notes_on_the_results": {"notes": ["VASP then ran DD-RSH-CAM on three of the defect's structures and on the perfect cell, with the atoms held. Those are the states that were stable in r²SCAN or might become so, and the hybrid hasn't tested any other charge. The valence-band top is the perfect cell's highest level, moved by r²SCAN's step from its k-point to the true top, and the gap of 2.7 eV is DD-RSH-CAM's by our DFT code. The 4f electrons of Tm are held in the core, so any band edge, level or trapping that they would bring is left out. DD-RSH-CAM's share of exact exchange falls from 100% at short range to 17% at long range, which is the inverse of the crystal's electronic permittivity, and is half way between at 0.4 Å.", "As the Fermi level rises through the gap, the defect's charge goes from +1 to 0, then −1. (+1/0) lies 1.56 eV above the valence-band top and 1.12 eV below the conduction-band bottom. (0/−1) lies 1.62 eV above the valence-band top and 1.05 eV below the conduction-band bottom.", "Counting from the valence-band top, the study from r²SCAN+rVV10's energies, in HSE06's gap of 2.2 eV, has (+1/0) at 1.13 eV; (0/−1) at 1.27 eV. That puts (+1/0) 1.07 eV and (0/−1) 0.94 eV below HSE06's conduction-band bottom.", "At a charge of +1, it has 6 Se at 2.73 Å, where In had 6 Se at 2.78 Å. At a charge of 0, with one unpaired electron and 38% of the atoms' spin on one Sn, it has 6 Se at 2.82 Å, where In had 6 Se at 2.78 Å. At a charge of −1, it has 6 Se at 2.93 Å, where In had 6 Se at 2.78 Å.", "The charge 0 is stable by only 0.03 eV, which is within this method's error, so it may not be stable at all."]}, "run_times": {"this_property": ["Our DFT code, r²SCAN DFPT permittivity and Born charges with their ground state (12 atoms, 60 k-points, 320-point k-mesh for the field's response in a reduced basis): 8.7 min on 16 vCPUs (Intel Xeon).", "Our DFT code, RPA@r²SCAN dielectric matrix at one q-point with its ground state (12 atoms, 3 k-points, 1,210 empty bands, 150 eV screening cutoff): 30 s on 16 vCPUs (Intel Xeon).", "Our DFT code, DD-RSH-CAM single point (12 atoms, 36 k-points): 1.8 min on 16 vCPUs (Intel Xeon).", "Our DFT code, DD-RSH-CAM's screened stand-in single point with band energies (12 atoms, 36 k-points, bands at 2 k-points): 5.4 min on 16 vCPUs (Intel Xeon).", "Our DFT code, r²SCAN single point, 2 runs (12 atoms): 21 s (32 k-points) and 47 s (135 k-points) on 4 vCPUs (Intel Xeon).", "Our DFT code, r²SCAN single point with band energies (12 atoms, 32 k-points, bands at 84 k-points): 12 s on 16 vCPUs (AMD EPYC).", "Our DFT code, r²SCAN single point with band energies, 3 runs (12 atoms): from 13 s (32 k-points, bands at 11 k-points) to 25 s (84 k-points, bands at 4 k-points) on 4 vCPUs (Intel Xeon), summing to 57 s.", "Our DFT code, HSE06 single point with band energies (12 atoms, 36 k-points, bands at 2 k-points): 97 s on 16 vCPUs (AMD EPYC).", "Our DFT code, r²SCAN DFPT Γ-point phonons, permittivity and Born charges with their ground state (12 atoms, 60 k-points, 320-point k-mesh for the field's response in a reduced basis): 15 min on 16 vCPUs (Intel Xeon).", "pydefect, finite-size charge corrections, 12 runs: 2 s each on 4 vCPUs (AMD EPYC), summing to 24 s.", "Its runs, timed or not, include those on the perfect crystal, and the semilocal search for the defect's structures."]}}